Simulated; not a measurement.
{"formula": "CsNiO2", "space_group": "C2/m", "property": "Bader charges", "method": {"name": "r²SCAN+U (U = 2.4 eV on Ni), with Bader's analysis of the density", "program": "our DFT code", "known_error": "In our tests on over 100 crystals, our DFT code's and VASP's mean charges of an element differed by 0.01 e in the median, and by about 0.3 e at most, in perchlorates, where our DFT code's match a calculation with all the electrons."}, "notes": ["A Bader charge is not an oxidation state: in a salt it's usually smaller, and in an alloy it also counts how the atoms share the space.", "Our own script averages the atoms' charges, and gives any maximum of the density on a bond between two like atoms of a non-metal or metalloid to those atoms.", "The remaining notes are on the crystal's structure and ground state.", "In our tests on oxides, the gap in r²SCAN with a U missed measured ones by 0.5 eV on average, and was about as often too wide as too narrow.", "r²SCAN+U can choose the wrong magnetic order, or give one to a crystal that really has none."], "caution": "The crystal's structure or ground state is in some doubt; see the notes after the results.", "structure": {"cell": {"a": 12.254, "b": 5.292, "c": 5.409, "beta": 91.39}, "sites": [["Cs", "4i", 0.1853, 0, 0.2447], ["Ni", "4i", 0.4985, 0, 0.25], ["O", "4i", 0.4008, 0, 0.0009], ["O", "4i", 0.4011, 0, 0.5067]], "relaxed_in": "r²SCAN+U (U = 2.4 eV on Ni)", "starting_structure": "a calculated one from the Alexandria database"}, "values": {"mean_charges_e": {"Cs": 0.87, "Ni": 1.26, "O": -1.07}, "mean_basin_volumes_Å3": {"Cs": 36.9, "Ni": 13.0, "O": 16.2}}, "ground_state": {"method": "r²SCAN+U", "program": "our DFT code", "energy_above_hull_meV_per_atom": 4, "magnetic_order": "ferromagnetic", "kind_of_order_is_decided_in_this_method": false}, "notes_on_the_results": {"notes": ["The basins leave out 6% of the cell, where the density is under 0.001 electrons per bohr³.", "The remaining notes are on the crystal's structure and ground state.", "The magnetic order is undecided, since the lowest states are too close to rank with confidence.", "The gap depends on the order: in r²SCAN+U and on the same k-points, another state, with opposed spins and no net moment, has a gap that is 0.07 eV wider."]}, "run_times": {"this_property": ["Our DFT code, r²SCAN+U single point with Bader charges (8 atoms, 240 k-points, spin-polarised): 20 s on 16 vCPUs (Intel Xeon)."]}}